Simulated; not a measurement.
{"formula": "Ca2CuGa", "space_group": "P2_1/m", "property": "Bader charges", "method": {"name": "r²SCAN, with Bader's analysis of the density", "program": "our DFT code", "known_error": "In our tests on over 100 crystals, our DFT code's and VASP's mean charges of an element differed by 0.01 e in the median, and by about 0.3 e at most, in perchlorates, where our DFT code's match a calculation with all the electrons."}, "notes": ["A Bader charge is not an oxidation state: in a salt it's usually smaller, and in an alloy it also counts how the atoms share the space.", "Our own script averages the atoms' charges, and gives any maximum of the density on a bond between two like atoms of a non-metal or metalloid to those atoms.", "Electrons between the atoms, as in an electride, count as an atom's unless the density has a maximum there."], "values": {"mean_charges_e": {"Ca": 1.32, "Cu": -1.2, "Ga": -1.44}, "mean_basin_volumes_Å3": {"Ca": 16.6, "Cu": 31.0, "Ga": 36.6}}, "structure": {"cell": {"a": 5.71, "b": 4.287, "c": 8.526, "beta": 105.2}, "sites": [["Ca", "2e", 0.2131, 0.25, 0.4278], ["Ca", "2e", 0.7167, 0.25, 0.9287], ["Cu", "2e", 0.1737, 0.25, 0.7766], ["Ga", "2e", 0.6618, 0.25, 0.2783]], "relaxed_in": "r²SCAN", "starting_structure": "a calculated one from the Alexandria database"}, "ground_state": {"method": "r²SCAN", "program": "our DFT code", "energy_above_hull_meV_per_atom": 31, "magnetic_order": "none"}, "run_times": {"this_property": ["Our DFT code, r²SCAN single point with Bader charges (8 atoms, 432 k-points): 15 s on 16 vCPUs (AMD EPYC)."]}}